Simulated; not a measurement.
{"formula": "Cu2ZnGeTe2S2", "space_group": "Fmm2", "property": "phonon spectrum", "method": {"name": "harmonic phonons by finite displacements in r²SCAN", "program": "The DFT code for the forces and phonopy 4.13 for the dynamical matrices, with our own scripts for the force constants, their interpolation and the sums", "known_error": "In our tests on crystals that r²SCAN makes metals without moments, the entropy at 298 K was typically 2% from the measured one and at worst 13% too low (13 crystals), the highest optical frequency at Γ, without any longitudinal shift, typically 4% and at worst 14% (14), and the zone's boundary wasn't tested. Those tests had phonopy's usual interpolation, and not this one, which hasn't been tested against measurement. It's least sure for the softest sound waves, which it can make too stiff or too soft, and so for the displacements, above all in layers, chains or molecules."}, "notes": ["The force constants are from frozen waves at 5 distinct wavevectors, on a superlattice that is at least 11 Å across.", "The electrons are smeared by 0.15 eV, which weakens any anomaly that comes from the Fermi surface.", "The sums over the modes are given whether or not the crystal survives to each temperature, and leave out anharmonicity, thermal expansion and the electrons' part.", "The k-points can move a metal's low modes far: in our tests a denser mesh raised one by half in one metal, and made a large imaginary one real in another.", "An instability that the Fermi surface causes between the calculated wavevectors could be missed, as could a weak one to a uniform strain.", "The Debye temperature is that of a Debye spectrum with the same mean frequency, and can lie far from the usual one, which rests on the sound waves.", "Wavevectors q are in the reciprocal axes of the conventional cell.", "The values leave out spin–orbit coupling.", "The remaining notes are on the crystal's structure and ground state.", "r²SCAN puts Cu's and Ag's filled d levels too high, so such a compound's gap is typically 0.6 to 1.1 eV too narrow, and can close."], "caution": "Some of these results are doubtful; see the notes after them.", "values": {"has_imaginary_modes": false, "highest_frequency_cm-1": 314, "optical_frequencies_at_gamma_cm-1": [59, 65, 74, 86, 88, 104, 146, 149, 155, 164, 166, 176, 178, 205, 237, 240, 257, 264, 288, 293, 303], "frequencies_at_zone_boundary_cm-1": {"q = (1, 0, 0)": [37, 53, 54, 55, 57, 66, 74, 82, 136, 138, 141, 144, 163, 173, 178, 180, 202, 239, 241, 266, 272, 291, 292, 314], "q = (0, 1, 0)": [40, 46, 50, 60, 63, 72, 83, 89, 131, 134, 146, 153, 162, 174, 178, 184, 205, 234, 238, 259, 260, 289, 292, 311], "q = (0, 0, 1)": [41, 50, 65, 67, 68, 70, 74, 92, 101, 122, 153, 155, 172, 174, 179, 181, 199, 234, 240, 259, 274, 286, 298, 314], "q = (1/2, 1/2, 1/2)": [56, 57, 65, 66, 76, 83, 89, 94, 120, 121, 140, 147, 166, 168, 175, 184, 196, 235, 239, 268, 276, 282, 296, 310]}, "dispersion_cm-1": {"(ζ, 0, 0)": {"ζ = 0": [0, 0, 0, 59, 65, 74, 86, 88, 104, 146, 149, 155, 164, 166, 176, 178, 205, 237, 240, 257, 264, 288, 293, 303], "ζ = 1/4*": [21, 26, 44, 65, 71, 72, 83, 86, 104, 144, 147, 151, 165, 166, 179, 179, 203, 238, 242, 259, 263, 289, 295, 302], "ζ = 1/2*": [38, 49, 61, 66, 67, 77, 79, 92, 101, 139, 143, 149, 165, 167, 179, 182, 201, 239, 241, 263, 266, 291, 295, 306], "ζ = 3/4*": [48, 50, 57, 60, 68, 70, 71, 83, 123, 137, 141, 148, 163, 170, 179, 182, 202, 240, 241, 265, 270, 292, 293, 311], "ζ = 1": [37, 53, 54, 55, 57, 66, 74, 82, 136, 138, 141, 144, 163, 173, 178, 180, 202, 239, 241, 266, 272, 291, 292, 314]}, "(0, ζ, 0)": {"ζ = 0": [0, 0, 0, 59, 65, 74, 86, 88, 104, 146, 149, 155, 164, 166, 176, 178, 205, 237, 240, 257, 264, 288, 293, 303], "ζ = 1/4*": [20, 26, 46, 61, 68, 73, 86, 90, 102, 145, 149, 154, 164, 168, 174, 181, 203, 237, 240, 260, 267, 284, 293, 303], "ζ = 1/2*": [34, 49, 62, 64, 70, 79, 87, 93, 98, 144, 148, 153, 163, 171, 174, 183, 199, 236, 240, 263, 275, 276, 292, 306], "ζ = 3/4*": [40, 54, 58, 64, 70, 73, 73, 94, 116, 141, 147, 153, 162, 173, 177, 183, 202, 234, 238, 262, 264, 288, 290, 309], "ζ = 1": [40, 46, 50, 60, 63, 72, 83, 89, 131, 134, 146, 153, 162, 174, 178, 184, 205, 234, 238, 259, 260, 289, 292, 311]}, "(0, 0, ζ)": {"ζ = 0": [0, 0, 0, 59, 65, 74, 86, 88, 104, 146, 149, 155, 164, 166, 176, 178, 205, 237, 240, 257, 264, 288, 293, 303], "ζ = 1/4*": [17, 18, 31, 60, 65, 73, 85, 86, 102, 144, 150, 156, 165, 167, 177, 179, 204, 236, 240, 260, 264, 288, 294, 304], "ζ = 1/2*": [31, 34, 59, 63, 64, 70, 81, 82, 98, 140, 151, 156, 169, 169, 179, 179, 201, 235, 240, 262, 266, 287, 295, 308], "ζ = 3/4*": [38, 46, 65, 66, 66, 73, 75, 89, 94, 131, 152, 155, 171, 172, 179, 181, 199, 234, 240, 260, 272, 286, 297, 312], "ζ = 1": [41, 50, 65, 67, 68, 70, 74, 92, 101, 122, 153, 155, 172, 174, 179, 181, 199, 234, 240, 259, 274, 286, 298, 314]}}, "density_of_states": {"bin_width_cm-1": 20, "percent_of_modes": [0, 2, 8, 16, 9, 2, 5, 8, 13, 7, 1, 6, 2, 8, 8, 4]}, "mean_frequency_cm-1": 161, "mean_frequency_by_element_cm-1": {"Cu": 121, "Zn": 130, "Ge": 183, "Te": 122, "S": 247}, "debye_temperature_of_the_mean_frequency_K": 310, "widest_gap_cm-1": 29, "branch_groups": [{"branches": 16, "range_cm-1": [0, 184], "kinetic_energy_percent": {"Cu": 35, "Te": 34, "Zn": 17}}, {"branches": 1, "range_cm-1": [195, 205], "kinetic_energy_percent": {"Ge": 40, "Te": 32, "S": 20}}, {"branches": 2, "range_cm-1": [234, 242], "kinetic_energy_percent": {"S": 47, "Ge": 34, "Te": 12}}, {"branches": 5, "range_cm-1": [257, 314], "kinetic_energy_percent": {"S": 80, "Ge": 12}}], "zero_point_energy_meV_per_atom": 30.0, "vibrational_free_energy_meV_per_atom": {"50 K": 29, "100 K": 24, "200 K": 3, "298 K": -29, "600 K": -171, "1000 K": -418}, "vibrational_entropy_J_per_K_mol_atoms": {"50 K": 5.0, "100 K": 13.5, "200 K": 26.9, "298 K": 36.0, "600 K": 52.8, "1000 K": 65.5}, "isochoric_heat_capacity_J_per_K_mol_atoms": {"50 K": 8.5, "100 K": 16.2, "200 K": 21.9, "298 K": 23.4, "600 K": 24.6, "1000 K": 24.8}, "isochoric_specific_heat_at_298_K_J_per_g_K": 0.321, "mean_on_site_force_constant_N_per_m": {"Cu": 66, "Zn": 79, "Ge": 173, "Te": 139, "S": 124}, "rms_displacement_along_one_axis_at_298_K_Å": {"Cu": 0.126, "Zn": 0.119, "Ge": 0.093, "Te": 0.098, "S": 0.098}, "rms_displacement_along_one_axis_at_0_K_Å": {"Cu": 0.053, "Zn": 0.05, "Ge": 0.042, "Te": 0.038, "S": 0.051}, "rms_displacement_by_axis_at_298_K_Å": {"Cu": {"a": 0.129, "b": 0.121, "c": 0.127}, "Zn": {"a": 0.126, "b": 0.112, "c": 0.118}, "Ge": {"a": 0.099, "b": 0.091, "c": 0.09}, "Te": {"a": 0.105, "b": 0.095, "c": 0.095}, "S": {"a": 0.099, "b": 0.097, "c": 0.097}}}, "structure": {"cell": {"a": 7.926, "b": 8.093, "c": 11.292}, "sites": [["Cu", "8b", 0.25, 0.25, 0], ["Zn", "4a", 0, 0, 0.2077], ["Ge", "4a", 0, 0, 0.7165], ["Te", "8c", 0, 0.2484, 0.3559], ["S", "8d", 0.2385, 0, 0.596]], "relaxed_in": "r²SCAN", "starting_structure": "a calculated one from the Open Quantum Materials Database"}, "ground_state": {"method": "r²SCAN", "program": "dft", "energy_above_hull_meV_per_atom": 87, "magnetic_order": "none"}, "notes_on_the_results": {"notes": ["For the interpolation, each force constant is shared among its pair's periodic images, with weights that fall as the seventh power of their distance, and the shares are then adjusted to meet Born and Huang's conditions of rotational invariance and zero stress. That leaves the modes at the superlattice's own wavevectors as they were calculated.", "The zone's boundary is listed only where a wave doubles the cell. The softest mode there has 60% of its kinetic energy on Te and 40% on Cu, and moves the atoms mostly along a. Cu moves furthest.", "It's calculated as a metal, without LO–TO splitting, so if the real crystal has a gap, the top of each band of modes may be too low.", "The dispersion's lines are in the reciprocal axes of the conventional cell, and run from Γ up to the wave that doubles the primitive cell. A point with * is interpolated, which is least sure for the lowest branches, and can make a real mode imaginary, or an imaginary one real."]}, "run_times": {"this_property": ["r²SCAN single point (8 atoms, 576 k-points): 46 s on 4 vCPUs (AMD EPYC).", "r²SCAN single point, 62 runs: from 21 s (8 atoms, 576 k-points) to 62 s (16 atoms, 288 k-points) on 16 vCPUs (AMD EPYC), summing to 47 min.", "phonopy, phonon spectrum and thermal properties from given force constants (8 atoms): 2 s on 4 vCPUs (AMD EPYC).", "phonopy, phonon spectrum and thermal properties from given force constants (8 atoms): 1 s on 1 vCPU (Intel Xeon).", "phonopy, phonon density of states from given force constants (8 atoms): 1 s on 1 vCPU (Intel Xeon).", "phonopy, phonon dispersion from given force constants (8 atoms): 1 s on 1 vCPU (Intel Xeon).", "Together these used 13 vCPU-hours."]}}